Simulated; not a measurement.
{"formula": "EuSi2", "space_group": "I4_1/amd", "property": "Bader charges", "method": {"name": "r²SCAN, with Bader's analysis of the density", "program": "our DFT code", "known_error": "In our tests on over 100 crystals, our DFT code's and VASP's mean charges of an element differed by 0.01 e in the median, and by about 0.3 e at most, in perchlorates, where our DFT code's match a calculation with all the electrons."}, "notes": ["A Bader charge is not an oxidation state: in a salt it's usually smaller, and in an alloy it also counts how the atoms share the space.", "Our own script averages the atoms' charges, and gives any maximum of the density on a bond between two like atoms of a non-metal or metalloid to those atoms.", "Electrons between the atoms, as in an electride, count as an atom's unless the density has a maximum there.", "The remaining notes are on the crystal's structure and ground state.", "r²SCAN puts Eu's filled 4f levels too high, which narrows the gap of a compound of divalent Eu or closes it, and its volume can be 5% too small. It also binds trivalent Eu too weakly, by about 0.6 eV for each Eu atom beyond its usual error, in our test against measurement.", "r²SCAN can choose the wrong magnetic order in a metal."], "caution": "The crystal's structure or ground state is in some doubt; see the notes after the results.", "structure": {"origin_choice": 2, "cell": {"a": 4.274, "c": 13.635}, "sites": [["Eu", "4a", 0, 0.75, 0.125], ["Si", "8e", 0, 0.25, 0.2906]], "relaxed_in": "r²SCAN", "starting_structure": "a measured one from the Crystallography Open Database"}, "values": {"mean_charges_e": {"Eu": 1.28, "Si": -0.64}, "mean_basin_volumes_Å3": {"Eu": 19.3, "Si": 21.5}}, "ground_state": {"method": "r²SCAN", "program": "our DFT code", "energy_above_hull_meV_per_atom": 0, "magnetic_order": "antiferromagnetic"}, "notes_on_the_results": {"notes": ["The remaining notes are on the crystal's structure and ground state.", "Learned potentials relaxed some other structures of this formula and put them higher, and DFT didn't calculate them, so one may still be lower."]}, "run_times": {"this_property": ["Our DFT code, r²SCAN single point with Bader charges (12 atoms, 400 k-points, spin-polarised): 32 s on 16 vCPUs (AMD EPYC)."]}}